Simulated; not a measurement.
{"formula": "BiO2", "space_group": "R3m", "property": "Bader charges", "method": {"name": "r²SCAN, with Bader's analysis of the density", "program": "our DFT code", "known_error": "In our tests on over 100 crystals, our DFT code's and VASP's mean charges of an element differed by 0.01 e in the median, and by about 0.3 e at most, in perchlorates, where our DFT code's match a calculation with all the electrons."}, "notes": ["Sites are numbered by element in the order of the structure's list, and are given only where an element's atoms differ by 0.05 e or more.", "A Bader charge is not an oxidation state: in a salt it's usually smaller, and in an alloy it also counts how the atoms share the space.", "Our own script averages the atoms' charges, and gives any maximum of the density on a bond between two like atoms of a non-metal or metalloid to those atoms.", "Electrons between the atoms, as in an electride, count as an atom's unless the density has a maximum there.", "The values leave out spin–orbit coupling.", "The remaining notes are on the crystal's structure and ground state.", "Without a U, r²SCAN can turn an insulating oxide or halide with moments into a metal.", "r²SCAN can give a metal moments that are too large, or that the real one lacks, and can choose the wrong order."], "caution": "The crystal's structure or ground state is in some doubt; see the notes after the results.", "values": {"mean_charges_e": {"Bi": 2.25, "O": -1.12}, "charges_of_unlike_sites_e": {"Bi1": 2.49, "Bi2": 2.17}, "mean_basin_volumes_Å3": {"Bi": 15.3, "O": 13.4}}, "structure": {"cell": {"a": 7.782, "c": 9.617}, "sites": [["Bi", "3a", 0, 0, 0], ["Bi", "9b", 0.1664, 0.8336, 0.3374], ["O", "3a", 0, 0, 0.2968], ["O", "3a", 0, 0, 0.7879], ["O", "9b", 0.1415, 0.8585, 0.0762], ["O", "9b", 0.1435, 0.8565, 0.5741]], "relaxed_in": "r²SCAN", "starting_structure": "a calculated one from the Materials Project"}, "ground_state": {"method": "r²SCAN", "program": "our DFT code", "energy_above_hull_meV_per_atom": 124, "magnetic_order": "ferromagnetic"}, "notes_on_the_results": {"notes": ["The remaining notes are on the crystal's structure and ground state.", "The crystal lies 124 meV per atom above another structure of this formula, a measured one (COD 9009765) in space group C2/c."]}, "run_times": {"this_property": ["Our DFT code, r²SCAN single point with Bader charges (12 atoms, 640 k-points, spin-polarised): 32 s on 16 vCPUs (AMD EPYC)."]}}